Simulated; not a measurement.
{"formula": "ZnIn2O4", "space_group": "Fd-3m", "property": "vacancy", "of": {"defect": "In vacancy", "charge": 0}, "method": {"name": "r²SCAN supercell, relaxed in a fixed cell", "program": "dft", "known_error": "In 25 pure metals the vacancy's energy was 0.3 eV from the measured one on average and up to 1.1 eV off, and five vacancies other than O's in compounds with a gap were 0.2 to 1.1 eV too low; no alloy or metallic compound was checked, and of magnetic compounds only two oxides, whose O vacancies were 0.3 and 0.9 eV too high."}, "notes": ["It is in a supercell of 84 atoms that repeats every 10.9 Å.", "In the compound the chemical potential of In is at most its element's, and wherever it is lower, the vacancy costs less by as much.", "Only the neutral defect was calculated, though in a crystal with a gap a charged one may cost less.", "The remaining notes are on the crystal's structure and ground state.", "The gap of an oxide of Zn, Cd, In or tetravalent Sn in r²SCAN is often half the real one."], "caution": "The crystal's structure or ground state is in some doubt; see the notes after the results.", "values": {"formation_energy_with_its_atom_put_in_its_element_eV": 8.67, "the_same_with_no_atom_moved_eV": 9.78, "element_as": "tetragonal In (space group I4/mmm)", "change_of_net_moment_muB": 1.0}, "structure": {"origin_choice": 2, "cell": {"a": 8.925}, "sites": [["Zn", "8a", 0.125, 0.125, 0.125], ["In", "16d", 0.5, 0.5, 0.5], ["O", "32e", 0.256, 0.256, 0.256]], "relaxed_in": "r²SCAN", "starting_structure": "a calculated one from the Materials Project"}, "ground_state": {"method": "r²SCAN", "program": "dft", "energy_above_hull_meV_per_atom": 33, "magnetic_order": "none"}, "notes_on_the_results": {"notes": ["Relaxing moves the nearest atoms: 6 O by between 0.16 Å inwards and 0.16 Å outwards. That counts only the distance from the site, and the whole move is up to 1.00 Å. The distances that shorten by 0.4 Å or more, to under 3.6 Å, are 1 O–O from 3.16 to 1.33 Å, 2 Zn–Zn from 3.86 to 3.45 Å, 2 In–O from 3.90 to 3.14 Å, 2 O–Zn from 3.72 to 3.01 Å and 2 O–O from 3.31 to 2.87 Å.", "The crystal's gap in r²SCAN is 1.92 eV, and the vacancy leaves 7.0 electrons in it, about 0.4 eV above the valence band, and 1.0 empty states in it, about 1.4 eV above the valence band. Further filled levels lie up to about 0.2 eV above the valence band.", "A learned potential (PET-OMat) gave DFT its first guess. It also pushed the atoms around this vacancy to look for other minima, and the lowest that it reached in that way led DFT to the form that counts. Such a search can miss a still lower one. Three further starting structures for DFT had a new bond between two of the vacancy's anions, or one anion moved into the empty site. Those gave no clearly lower form. Also relaxed: the same site from its first guess, 0.21 eV higher (its largest move is O's 0.17 Å); the same site from a starting structure with an anion in the empty site, 0.64 eV higher (its largest move is O's 2.00 Å, its shortest new contact is O–O at 1.45 Å and its highest filled level lies about 0.6 eV above the valence band); the same site from a starting structure with bonded anions, 0.96 eV higher (its largest move is O's 0.92 Å, its shortest new contact is O–O at 1.38 Å and its highest filled level lies about 0.6 eV above the valence band).", "The remaining notes are on the crystal's structure and ground state.", "Learned potentials relaxed some other structures of this formula and put them higher, and DFT didn't calculate them, so one may still be lower."]}, "run_times": {"this_property": ["The learned potential PET-OMat, relaxations of a supercell with a vacancy (83 atoms, 1 defect position): 58 s on 16 vCPUs (AMD EPYC).", "r²SCAN relaxation in a fixed cell, 11 runs (6 k-points): from 19 s (83 atoms, 5 steps) to 91 s (83 atoms, spin-polarised, 7 steps) on 16 vCPUs, summing to 10 min.", "r²SCAN single point, 14 runs (83 atoms, spin-polarised): from 26 s to 82 s (both of those: 6 k-points) on 16 vCPUs, summing to 12 min.", "r²SCAN single point, 2 runs (14 atoms): 7 s (36 k-points) and 8 s (96 k-points) on 4 vCPUs (AMD EPYC).", "Together these used 6.1 vCPU-hours.", "Its runs, timed or not, include those on the perfect crystal, but not any shared ones behind its element's energy."]}}